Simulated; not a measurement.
{"property": "core-level binding energies and their shifts (XPS)", "surface": "bare InP(110)", "species": "O2 (oxygen), adsorbed whole. 1 of its O is bonded to 1 P of the surface; 1 of its O is bonded to 1 In of the surface. Within the slab 1 In–P bond opened.", "structure_from": "r²SCAN+rVV10 in our DFT code relaxed it, after a search with a learned potential. It's the lowest structure found in which the adsorbate stays whole, and its reactions, which may lead lower, weren't searched for. In that functional it lies at -1.15 eV from the clean slab and the free adsorbate.", "series": ["Core levels after adsorption of light diatomic gases on bare InP(110), changing the molecule", "Core levels after adsorption of oxidants on bare InP(110), changing the oxidant", "Core levels after adsorption of O2 on the bare (110) faces of zinc-blende semiconductors, changing the compound"], "slab": "The slab was cut from the bulk crystal, with 5 atomic layers and a bare, relaxed back. The lowest 2 are held. Here its cell has 30 In, 30 P and 2 O in all, on 1.47 nm², which makes 0.68 of the added species per nm².", "definition": "A binding energy is the energy that takes one electron out of that atom's core shell, with the other electrons relaxed and the nuclei held, as in the main line of an X-ray photoelectron spectrum (XPS). It counts from the clean face's vacuum level, with the substrate's own lines held where they are on the clean face, as spectra are aligned in practice. A measured spectrum counts from the sample's Fermi level, and so lies several eV lower, so it's the distances between the lines here, the substrate's included, that compare with one. A shift is this line less the other, so that a positive one is a higher binding energy. Its initial-state part is the change in the depth of the shell's Kohn–Sham level without a hole, and its final-state part is the rest, which is negative where the hole is better screened. Satellites, multiplets and vibrations are left out.", "method": "Plane-wave PAW DFT in VASP 6.6.1, in r²SCAN, HSE06 and PBEsol, all on that one structure, with a cutoff of 450 eV, real-space projectors, Gaussian smearing of 0.05 eV, a shifted 2×2 mesh, and the Coulomb kernel cut off across the vacuum. The PAW files are In_d, P_GW and O. Each energy is the difference of two self-consistent total energies, with and without the hole (ΔSCF). The hole is spherical and has no spin, and the rest of the core is frozen. The runs have no spin. The electron leaves the slab. Our own classical correction turns the thin slab, with a hole in every cell, into a thick solid with one hole. It treats the hole as a charge in a layered dielectric (after Komsa and Pasquarello, Phys. Rev. Lett. 110, 095505, 2013), whose permittivity is the slab's own answer to a field in r²SCAN. With a hole the bands' fillings are held, with few or no empty bands, so VASP's warnings of too few bands and of their order are expected. The energy is minimised until a step gains under 3 meV, or for at most 16 steps (twice, if those still gain over 30), in PBEsol from the ground state's orbitals, and then in each other functional from the last one's. That aims at the state which grows out of the ground state, though where the hole pulls an empty level down, electrons can drift into it. HSE06 took one point of that mesh, plus r²SCAN's change from there to the whole mesh. Charges are Bader's, from critic2, and count the hole's own. They're only a rough guide to a shift, since a hole makes its atom's basin swell, and the border between two atoms of one element moves easily. So a species' gain of Bader electrons overstates what the hole draws from the slab, most of all where its atom is bonded to the surface. A bond here is a distance within about 0.4 Å of the sum of two covalent radii.", "scale": "The calculation gives only differences, so each functional is made to match one measured line of each element, which no shift depends on: O 1s at 539.9 eV in H2O gas (as given by Ozaki et al., 2016); In 3d5/2 at 443.9 eV from the Fermi level in indium (as given by the X-Ray Data Booklet), with HSE06 made to match r²SCAN on InMe3 gas instead; P 2p3/2 at 137.04 eV in PH3 gas (our estimate from the 136.87 eV of Perry et al., 1974, on a later calibration). ", "known_errors": "Our lab check was on bare and ended faces of Si, Ge, diamond and SiC, small organic molecules on Si and Ge, and bare III–V faces. r²SCAN missed 31 measured shifts between two lines of one element in one sample by 0.12 eV on average, or 25% of their mean size (HSE06 by 0.12 eV and PBEsol by 0.14 eV), and by 0.6 at most, and had the right sign in 24 of the 25 of 0.2 eV or more. It missed 6 distances between lines of unlike elements by 0.17 eV on average, or 0.06% (HSE06 by 0.16 eV and PBEsol by 0.24 eV), and by 0.3 at most. In a change of those from one species or surface to another it missed by 0.23 eV, or 25% of the changes' mean size. That met our own marks. It had no case like this one, with such a species on this sort of substrate, so these values' errors may be larger. The scale of In is set in a metallic crystal, and carries over to other materials less well. On such scales r²SCAN's binding energies of gases were off from measurements by -0.1 to +0.1 eV for Sn, -1.2 to -0.3 eV for Ti, -1.1 to -0.3 eV for Cr, +0.3 to +0.4 eV for Fe and +0.2 to +0.9 eV for Co (at most 0.3%), and no other element was tested. A distance between such a line and another element's has that error too, and shifts between like compounds should be surer. On the molecules by which we chose the PAW files, r²SCAN's shifts differed on average from those of all-electron PySCF, whose whole core relaxes, by 0.03 eV for O (2%; 8 molecules; 0.05 eV in the final-state part alone), 0.04 eV for In (2%; 3 molecules; 0.08 eV in the final-state part alone) and 0.25 eV for P (7%; 6 molecules; 0.10 eV in the final-state part alone). In tests on a few insulators and semiconductors, a line moved by 0.03 eV on average and 0.16 at most with the holes twice as far apart, at the same coverage (21 holes, in PBEsol); by 0.03 eV on average and 0.10 at most with a thicker slab (9 holes, in PBEsol); by 0.01 eV on average and 0.08 at most with a finer k-mesh (15 holes, in PBEsol); by 0.03 eV on average and 0.13 at most with a cutoff of 600 eV and exact projectors (9 holes, in r²SCAN). Between our thin slabs of one compound, the distance of the substrate's own lines from each other varies by up to about 0.4 eV (0.7 in SrTiO₃). No shift of a surface species from a free molecule was checked against measurements, and such a one also has the error of the face's vacuum level. The lines are for this coverage, and include the field of the species in the other cells. In three PBEsol tests outside metals, a quarter of the coverage moved a line by 0.14 to 0.37 eV, or 14 to 27% of the species' change to the vacuum level. A line also depends on its structure: bonds 0.02 Å shorter moved one molecule's Hf 4f by 0.22 eV.", "substrate": {"about": "Its own lines are of a hole on one atom near the clean slab's middle, which is only 4 Å under its outermost atoms, moved by their initial-state shifts to the mean of that element's atoms there.", "binding_energy_eV": {"In 3d5/2": {"r²SCAN": 449.21, "HSE06": 449.18, "PBEsol": 449.12}, "P 2p3/2": {"r²SCAN": 133.32, "HSE06": 133.34, "PBEsol": 133.51}}, "electronic_permittivity_in_the_slab's_middle_in_r²SCAN": 10.0, "change_of_the_vacuum_level_from_the_clean_face's_in_r²SCAN_eV": 0.09}, "lines": [{"line": "O 1s", "atom": "O1", "which_is": "O in O2, bonded to O, and to In of the surface", "atoms_like_it_with_itself": 1, "bond_lengths_ang": {"O": [1.55], "surface In": [2.14]}, "height_over_the_clean_face's_outermost_heavy_atom_ang": -1.1, "doubt": "Its energy was slow to settle, probably as electrons drifted into a level that the hole pulls down. So every functional's value may include some or all of that transfer, and a measured line may be split, or lie higher. ", "binding_energy_eV": {"r²SCAN": 535.78, "HSE06": 535.85, "PBEsol": 535.87}, "shifts": [{"from": "free H2O's O bonded to 2 H", "eV": {"r²SCAN": -4.12, "HSE06": -4.05, "PBEsol": -4.03}, "initial-state_part_in_r²SCAN_eV": 1.67, "final-state_part_in_r²SCAN_eV": -5.79}], "in_r²SCAN": {"bader_charge_without_and_with_the_hole_e": [-0.73, -0.56], "species'_gain_of_bader_electrons_with_the_hole": 0.77, "correction_for_the_hole's_images_already_included_eV": 2.0}}, {"line": "O 1s", "atom": "O2", "which_is": "O in O2, bonded to O, and to P of the surface", "atoms_like_it_with_itself": 1, "bond_lengths_ang": {"O": [1.55], "surface P": [1.68]}, "height_over_the_clean_face's_outermost_heavy_atom_ang": 0.4, "doubt": "Its energy was slow to settle, probably as electrons drifted into a level that the hole pulls down. So every functional's value may include some or all of that transfer, and a measured line may be split, or lie higher. ", "binding_energy_eV": {"r²SCAN": 536.99, "HSE06": 537.11, "PBEsol": 537.0}, "shifts": [{"from": "free H2O's O bonded to 2 H", "eV": {"r²SCAN": -2.91, "HSE06": -2.79, "PBEsol": -2.9}, "initial-state_part_in_r²SCAN_eV": 2.19, "final-state_part_in_r²SCAN_eV": -5.1}], "in_r²SCAN": {"bader_charge_without_and_with_the_hole_e": [-0.83, -0.56], "species'_gain_of_bader_electrons_with_the_hole": 0.65, "correction_for_the_hole's_images_already_included_eV": 1.98}}, {"line": "In 3d5/2", "atom": "In3", "which_is": "surface In bonded to 3 P, and to O of the species", "atoms_like_it_with_itself": 1, "bond_lengths_ang": {"P": [2.51, 2.51, 2.54], "species O": [2.14]}, "height_over_the_clean_face's_outermost_heavy_atom_ang": -2.5, "binding_energy_eV": {"r²SCAN": 449.37, "HSE06": 449.36, "PBEsol": 449.25}, "shifts": [{"from": "the substrate's own line", "eV": {"r²SCAN": 0.15, "HSE06": 0.18, "PBEsol": 0.13}, "initial-state_part_in_r²SCAN_eV": -0.02, "final-state_part_in_r²SCAN_eV": 0.17}], "in_r²SCAN": {"bader_charge_without_and_with_the_hole_e": [1.1, 1.29], "correction_for_the_hole's_images_already_included_eV": 1.9}}, {"line": "P 2p3/2", "atom": "P4", "which_is": "surface P bonded to 2 In, and to O of the species", "atoms_like_it_with_itself": 1, "bond_lengths_ang": {"In": [2.59, 2.59], "species O": [1.68]}, "height_over_the_clean_face's_outermost_heavy_atom_ang": 1.3, "binding_energy_eV": {"r²SCAN": 134.35, "HSE06": 134.34, "PBEsol": 134.49}, "shifts": [{"from": "the substrate's own line", "eV": {"r²SCAN": 1.03, "HSE06": 1.0, "PBEsol": 0.98}, "initial-state_part_in_r²SCAN_eV": 0.64, "final-state_part_in_r²SCAN_eV": 0.39}], "in_r²SCAN": {"bader_charge_without_and_with_the_hole_e": [0.35, 0.24], "correction_for_the_hole's_images_already_included_eV": 2.02}}], "agreement_of_the_functionals": {"shifts_whose_sign_they_agree_on": 4, "shifts_whose_sign_they_disagree_on": 0, "their_mean_span": "0.08 eV, or 4% of the shifts' mean size"}, "clean_face's_top_atoms'_binding_energies_in_r²SCAN_eV": ["P bonded to 3 In, 0.0 Å deep: 133.15", "In bonded to 3 P, 0.7 Å deep: 449.51"], "structure": {"about": "In Å, with z along the outward normal. The atoms with lines are numbered, and the rest of the species and the slab's nearest atoms follow.", "cell_ang": [[12.486, 0.0, 0.0], [0.0, 11.772, 0.0], [0.0, 0.0, 21.0]], "atoms": ["O1 0.00 0.00 0.00", "O2 0.00 0.47 1.47", "In3 0.00 1.56 -1.46", "P4 0.00 -0.98 2.33", "P 2.13 2.86 -1.22", "P -2.13 2.86 -1.22", "P 0.00 -0.12 -3.36", "In 1.98 -1.44 0.72", "In -1.98 -1.44 0.72"]}, "run_times": ["the ground state of a slab in VASP, in PBEsol and then r²SCAN, with its answer to a field (62 atoms): 671 s on 16 vCPUs (Intel Xeon).", "the ground state of a slab in VASP, in PBEsol and then r²SCAN and then HSE06 (62 atoms): 1,013 s on 16 vCPUs (Intel Xeon).", "a core hole of a slab in VASP, in PBEsol and then r²SCAN, 4 runs (62 atoms): 330 to 489 s each on 16 vCPUs (AMD EPYC, Intel Xeon).", "a core hole of a slab in VASP, in PBEsol and then r²SCAN and then HSE06, 4 runs (62 atoms): 851 to 1,018 s each on 16 vCPUs (AMD EPYC, Intel Xeon)."]}